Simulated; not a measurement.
{"formula": "CaLa3Ru", "space_group": "Pmmm", "property": "Mössbauer parameters", "of": {"nucleus": "99Ru"}, "method": {"name": "r²SCAN", "program": "dft", "known_error": "In our tests its isomer shifts missed 11 measured ones by 0.06 mm/s on average, of a range of 1.9."}, "notes": ["The parameters are for atoms at rest. Velocities are for the γ ray of 89.4 keV. The coupling is eQVzz, for the excited level's tabulated quadrupole moment Q of +231 mb (Stone, IAEA, INDC(NDS)-0833, 2021).", "The isomer shift is against Ru metal, from the density at the nucleus by a straight line that is fitted to the measured shifts of 11 sites. Four of those are complex ions, which we calculated in salts of our own choice. We haven't compared this nucleus's calculated couplings with measured ones."], "values": {"sites": {"Ru": {"isomer_shift_mm_per_s": 0.38, "quadrupole_coupling_mm_per_s": -0.05, "Vzz_1e21_V_per_m2": -0.66, "asymmetry": 0.78, "Vzz_axis": "along b (towards a neighbouring La)"}}}, "structure": {"cell": {"a": 4.111, "b": 5.658, "c": 7.952}, "sites": [["Ca", "1a", 0, 0, 0], ["La", "1c", 0, 0, 0.5], ["La", "2t", 0.5, 0.5, 0.2581], ["Ru", "1g", 0, 0.5, 0.5]], "relaxed_in": "r²SCAN", "starting_structure": "a calculated one from the Alexandria database"}, "ground_state": {"method": "r²SCAN", "program": "dft", "energy_above_hull_meV_per_atom": 53, "magnetic_order": "none"}, "notes_on_the_results": {"notes": ["By Löwdin's projections, Ru's d orbitals hold 7.55 electrons, and dxy + dx²−y² − (dxz + dyz)/2 − dz² is +0.04, with z along the axis of Vzz. These counts move charge from anions to cations, so they compare only between sites with like neighbours, and to about 0.03 electron. A positive imbalance makes Vzz more positive, but uneven p orbitals, which aren't counted, often outweigh it."]}, "run_times": {"this_property": ["r²SCAN single point with electric field gradients (5 atoms, 2,156 k-points): 9 s on 16 vCPUs (AMD EPYC).", "r²SCAN single point with electric field gradients (5 atoms, 1,008 k-points): 39 s on 4 vCPUs (Intel Xeon).", "r²SCAN single point (5 atoms, 490 k-points): 19 s on 4 vCPUs (Intel Xeon).", "Together these used 6.3 vCPU-minutes."]}}